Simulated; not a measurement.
{"formula": "AgGaSe2", "space_group": "I-42d", "property": "the gap in a hybrid whose share of exact exchange follows the crystal's screening", "method": {"name": "a dielectric-dependent hybrid, starting from the crystal as relaxed in r²SCAN", "program": "dft", "run_in": "DD-r²SCANH with spin–orbit coupling", "in_general": "DD-r²SCANH is r²SCAN with a share 1/ε∞ of exact exchange at every range. Elements beyond Ni bring spin–orbit coupling, except beside some lanthanides. Zero-point motion, narrowing wide gaps by up to 1 eV, is omitted. Allowing for both, over 39 solids (Riemelmoser et al., 2026, Nat. Commun. 17, 8323) its mean error was 0.1 eV for gaps under 4.5 eV and 0.4 above. HSE06 rivals it only below 2 eV. The DFT code gives the permittivity and the levels, and our own scripts find the band edges among them.", "caveats": ["This hybrid has no fitted number, but its authors chose r²SCAN as its base by agreement with measured band gaps, and this crystal may have been among those compared."]}, "notes": ["The DFT code calculated the crystal as relaxed in r²SCAN, with no atom moved, in the dielectric-dependent hybrid DD-r²SCANH, which here is r²SCAN with 12.9% exact exchange at every range."], "values": {"band_gap_by_DD-r²SCANH_in_eV": 1.53, "excess_of_the_least_direct_gap_over_the_band_gap_by_DD-r²SCANH_in_eV": 0, "electronic_permittivity_by_r²SCAN": 7.77}, "structure": {"cell": {"a": 6.016, "c": 10.995}, "sites": [["Ag", "4a", 0, 0, 0], ["Ga", "4b", 0, 0, 0.5], ["Se", "8d", 0.2823, 0.25, 0.125]], "relaxed_in": "r²SCAN", "starting_structure": "a measured one from the Crystallography Open Database"}, "notes_on_the_results": {"notes": ["That share is the inverse of the electronic permittivity, which by perturbation theory in r²SCAN is 7.77, the mean of the principal values 7.69, 7.81 and 7.81.", "Band gap in DD-r²SCANH, with spin–orbit coupling: 1.53 eV, direct, at Γ. Without the coupling the band gap is 1.59 eV."]}, "run_times": {"this_calculation": ["r²SCAN DFPT permittivity and Born charges with their ground state (8 atoms, 5×5×5 k-mesh, 10×10×10 k-mesh for the field's response in a reduced basis): 9.0 min on 16 vCPUs (Intel Xeon).", "r²SCAN-based global hybrid single point (8 atoms, 75 k-points): 37 s on 16 vCPUs (AMD EPYC).", "r²SCAN-based global hybrid single point with band energies (8 atoms, 75 k-points, bands at 3 k-points): 49 s on 16 vCPUs (AMD EPYC).", "r²SCAN+SOC single point with band energies (8 atoms, 75 k-points, with a search for the band edges over many further k-points): 2.3 min on 16 vCPUs (Intel Xeon).", "r²SCAN-based global hybrid+SOC single point with band energies (8 atoms, 75 k-points, bands at 1 k-point): 98 s on 32 vCPUs (AMD EPYC).", "Together these used 4.3 vCPU-hours."]}}